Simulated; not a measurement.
{"formula": "C26H26Cl4P2W", "space_group": "P-1", "property": "orbital make-up of the electronic states", "method": {"name": "r²SCAN+rVV10, with Löwdin's projections of the states", "program": "our DFT code", "known_error": "In our tests on 61 crystals, our DFT code and VASP agreed within 0.05 eV on a centre and 1 point on a share nine times in ten, but another choice of orbitals often changes a share by 10 to 60% of itself, and typically moves a centre by 0.1 eV, or by 0.3 for an early metal's d and 0.7 for a metal's p."}, "notes": ["Our DFT code projects the states on free atoms' orbitals, made orthogonal by Löwdin's method, and our own script averages over energy, so counts and shares are approximate.", "A shell's centre is the mean energy of the middle 80% of its filled states, over all its element's atoms, and its marks are the means around their 10% and 90% points. Its count includes its share of the bonds, so a formally empty shell has one too.", "Energies are from the valence-band top, and states are counted down to −12 eV, or −17 for W 5d, C 2p, P 3p and Cl 3p. A shell may have gaps between its marks, so its centre is a mean and needn't be a level. Weight in a distant band can pull a mark far out, and the centre too.", "The shares of the highest filled and the lowest empty state are means over any states that are degenerate with them. Those within 0.3 eV can differ, since a flatter band nearby can outweigh that state.", "The rest of the states lies in shells that aren't named, such as most elements' outer s, or in no orbital, as between the atoms. Most metals' empty p shells aren't projected on, so their neighbours' counts and shares take in part of that weight.", "These states are calculated without spin–orbit coupling, which would split W 5d.", "The remaining notes are on the crystal's structure and ground state.", "Without a U, the gap in r²SCAN+rVV10 of a compound with moments on an open d shell can be several times too narrow.", "The magnetic orders were compared without spin–orbit coupling, which is strong on W, and can change which is lowest.", "r²SCAN+rVV10 can choose the wrong magnetic order, or give one to a crystal that really has none."], "caution": "The crystal's structure or ground state is in some doubt; see the notes after the results.", "structure": {"cell": {"a": 8.717, "b": 9.428, "c": 9.711, "alpha": 66.83, "beta": 89.39, "gamma": 62.9}, "sites": [["W", "1a", 0, 0, 0], ["C", "2i", 0.0736, 0.4234, 0.8193], ["C", "2i", 0.0754, 0.7152, 0.4039], ["C", "2i", 0.1265, 0.5398, 0.8251], ["C", "2i", 0.1778, 0.2936, 0.7717], ["C", "2i", 0.259, 0.9775, 0.5757], ["C", "2i", 0.2802, 0.9901, 0.712], ["C", "2i", 0.2841, 0.5278, 0.7844], ["C", "2i", 0.3342, 0.2841, 0.7289], ["C", "2i", 0.3865, 0.401, 0.7349], ["C", "2i", 0.3997, 0.8553, 0.5422], ["C", "2i", 0.4162, 0.2411, 0.2211], ["C", "2i", 0.4434, 0.8781, 0.8144], ["C", "2i", 0.4379, 0.2525, 0.3574], ["P", "2i", 0.1027, 0.1447, 0.7636], ["H", "2i", 0.0476, 0.5685, 0.1463], ["H", "2i", 0.0337, 0.6479, 0.5035], ["H", "2i", 0.0452, 0.6396, 0.8626], ["H", "2i", 0.1229, 0.7936, 0.428], ["H", "2i", 0.1345, 0.0632, 0.4939], ["H", "2i", 0.1832, 0.6175, 0.3777], ["H", "2i", 0.2904, 0.3249, 0.1413], ["H", "2i", 0.3267, 0.6164, 0.7923], ["H", "2i", 0.3276, 0.3449, 0.3856], ["H", "2i", 0.3809, 0.8473, 0.436], ["H", "2i", 0.4166, 0.1841, 0.6925], ["H", "2i", 0.4613, 0.885, 0.9215], ["H", "2i", 0.5094, 0.3906, 0.7028], ["Cl", "2i", 0.1784, 0.0307, 0.1541], ["Cl", "2i", 0.2315, 0.7174, 0.0515]], "relaxed_in": "r²SCAN+rVV10", "starting_structure": "a measured one from the Crystallography Open Database"}, "values": {"filled_shells": {"W 5d": {"electrons_per_atom": 4.5, "centre_eV": null, "lower_mark_eV": null, "upper_mark_eV": 0.0}, "C 2p": {"electrons_per_atom": 3.1, "centre_eV": null, "lower_mark_eV": null, "upper_mark_eV": -1.7}, "P 3p": {"electrons_per_atom": 2.9, "centre_eV": null, "lower_mark_eV": null, "upper_mark_eV": -1.6}, "H 1s": {"electrons_per_atom": 0.7, "centre_eV": -6.17, "lower_mark_eV": -10.2, "upper_mark_eV": -3.5}, "Cl 3p": {"electrons_per_atom": 5.4, "centre_eV": -3.25, "lower_mark_eV": -5.0, "upper_mark_eV": -1.8}}, "shares_within_0.3_eV_of_the_valence_band_top_percent": {"W 5d": 62, "Cl 3p": 32, "C 2p": 3, "the rest": 2}, "shares_within_0.3_eV_of_the_conduction_band_bottom_percent": {"W 5d": 68, "Cl 3p": 27, "C 2p": 1, "H 1s": 1, "the rest": 3}, "shares_of_the_highest_filled_state_percent": {"W 5d": 61, "Cl 3p": 32, "C 2p": 4, "the rest": 2}, "shares_of_the_lowest_empty_state_percent": {"W 5d": 68, "Cl 3p": 27, "C 2p": 1, "H 1s": 1, "the rest": 3}, "other_spins_edge_below_the_valence_band_top_eV": 0.84, "other_spins_edge_above_the_conduction_band_bottom_eV": 0.63, "top_and_bottom_have_opposite_spins": false}, "ground_state": {"method": "r²SCAN+rVV10", "program": "our DFT code", "energy_above_hull_meV_per_atom": 128, "magnetic_order": "ferromagnetic", "kind_of_order_is_decided_in_this_method": false}, "notes_on_the_results": {"notes": ["Part of W 5d lies far down, among the s bands, which pull its lower mark down to −8.4 eV, and can pull its centre too, which comes out at −3.15 eV, so neither is given as a value.", "Part of C 2p lies far down, among the s bands, which pull its lower mark down to −11.4 eV, and can pull its centre too, which comes out at −5.49 eV, so neither is given as a value.", "Part of P 3p lies far down, among the s bands, which pull its lower mark down to −11.4 eV, and can pull its centre too, which comes out at −4.97 eV, so neither is given as a value.", "The remaining notes are on the crystal's structure and ground state.", "The magnetic order is undecided, since the lowest states are too close to rank with confidence. The spins lie 8.7 Å or more apart and hardly couple, so they would be paramagnetic at all but the lowest temperatures."]}, "run_times": {"this_property": ["Our DFT code, r²SCAN+rVV10 single point with density of states (59 atoms, 48 k-points, 448-point k-mesh for the density of states, spin-polarised): 10 min on 16 vCPUs (Intel Xeon)."]}}